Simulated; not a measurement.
{"formula": "Ca4Al2Sn5", "space_group": "P2/m", "property": "Bader charges", "method": {"name": "r²SCAN, with Bader's analysis of the density", "program": "our DFT code", "known_error": "In our tests on over 100 crystals, our DFT code's and VASP's mean charges of an element differed by 0.01 e in the median, and by about 0.3 e at most, in perchlorates, where our DFT code's match a calculation with all the electrons."}, "notes": ["Sites are numbered by element in the order of the structure's list, and are given only where an element's atoms differ by 0.05 e or more.", "A Bader charge is not an oxidation state: in a salt it's usually smaller, and in an alloy it also counts how the atoms share the space.", "Our own script averages the atoms' charges, and gives any maximum of the density on a bond between two like atoms of a non-metal or metalloid to those atoms.", "Electrons between the atoms, as in an electride, count as an atom's unless the density has a maximum there.", "The values leave out spin–orbit coupling."], "caution": "Some of these results are doubtful; see the notes after them.", "values": {"mean_charges_e": {"Ca": 1.39, "Al": null, "Sn": -1.18}, "charges_of_unlike_sites_e": {"Sn1": -0.54, "Sn2": -1.33, "Sn3": -1.36}, "mean_basin_volumes_Å3": {"Ca": 15.9, "Al": 20.8, "Sn": 40.1}, "electrons_outside_the_atoms_per_formula_unit": null}, "structure": {"cell": {"a": 7.645, "b": 4.619, "c": 8.802, "beta": 90.79}, "sites": [["Ca", "2m", 0.2397, 0, 0.3776], ["Ca", "2m", 0.2766, 0, 0.8693], ["Al", "2n", 0.4218, 0.5, 0.6227], ["Sn", "1b", 0, 0.5, 0], ["Sn", "2n", 0.0761, 0.5, 0.6543], ["Sn", "2n", 0.382, 0.5, 0.1251]], "relaxed_in": "r²SCAN", "starting_structure": "a calculated one from the Alexandria database"}, "ground_state": {"method": "r²SCAN", "program": "our DFT code", "energy_above_hull_meV_per_atom": 76, "magnetic_order": "none"}, "notes_on_the_results": {"notes": ["The density has maxima away from the nuclei, whose 0.72 electrons per formula unit belong to no atom.", "Some are so faint that a small change of the density could remove them. Al has +0.55 e with them and about +0.19 without, so its charge is not settled."]}, "run_times": {"this_property": ["Our DFT code, r²SCAN single point with Bader charges (11 atoms, 288 k-points): 25 s on 16 vCPUs (Intel Xeon)."]}}